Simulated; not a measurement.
{"formula": "SrSiP2", "space_group": "C2/c", "property": "phonon spectrum", "method": {"name": "harmonic phonons by finite displacements in r²SCAN", "program": "Our DFT code for the forces and phonopy 4.13 for the interpolation, with our own scripts for the force constants and sums", "known_error": "In our tests of r²SCAN, 11 of 136 crystals with a measured structure had an imaginary mode, and in 7 crystals whose lowest mode was at 20i to 73i cm⁻¹, VASP's lay within 9 cm⁻¹ of it."}, "notes": ["The force constants are from frozen waves at 6 distinct wavevectors, on a superlattice that is at least 14 Å across.", "The LO–TO splitting is from Born charges and ε∞ found by perturbation theory in our DFT code with r²SCAN.", "The optical frequencies at Γ are without the shift of the longitudinal modes.", "The zone's boundary is listed only where a wave doubles the cell.", "The dispersion's lines are in the reciprocal axes of the conventional cell, and run from Γ up to the wave that doubles the primitive cell. A point with * is interpolated, which is least sure for the lowest branches, and can make a real mode imaginary. At ζ = 0 the longitudinal modes have their shift for that direction. Only the lowest and the highest modes are listed, and … stands for the rest.", "A negative frequency is an imaginary one.", "Wavevectors q are in the reciprocal axes of the conventional cell.", "The remaining notes are on the crystal's structure and ground state.", "The gap in r²SCAN is typically 20 to 30% too narrow, by our tests."], "caution": "Some of these results are doubtful; see the notes after them.", "values": {"has_imaginary_modes": true, "most_imaginary_frequency_cm-1": -27, "most_imaginary_at": "Γ", "highest_frequency_cm-1": 519, "optical_frequencies_at_gamma_cm-1": [-27, -21, 33, 34, 36, 37, 46, 48, 72, 72, 82, 85, 87, 88, 89, 94, 95, 98, 98, 99, 103, 103, 106, 109, 130, 131, 134, 134, 137, 141, 142, 143, 145, 146, 148, 149, 155, 172, 173, 180, 180, 188, 188, 188, 188, 200, 203, 205, 208, 210, 210, 221, 223, 256, 256, 257, 258, 277, 277, 290, 294, 364, 366, 366, 366, 373, 374, 375, 375, 421, 421, 437, 439, 439, 439, 442, 445, 445, 448, 449, 450, 455, 455, 470, 471, 478, 478, 484, 485, 496, 510, 514, 516], "highest_longitudinal_frequency_at_gamma_cm-1": 519, "frequencies_at_zone_boundary_cm-1": {"q = (0, 0, 1/2)": [-23, -23, 26, 26, 34, 34, 37, 37, 50, 50, 58, 58, 71, 71, 86, 86, 88, 88, 92, 92, 97, 97, 99, 99, 104, 104, 110, 110, 131, 131, 137, 137, 143, 143, 145, 145, 149, 149, 173, 173, 174, 174, 180, 180, 188, 188, 189, 189, 201, 201, 207, 207, 210, 210, 226, 226, 256, 256, 258, 258, 277, 277, 293, 293, 365, 365, 366, 366, 374, 374, 376, 376, 421, 421, 438, 438, 439, 439, 443, 443, 447, 447, 449, 449, 455, 455, 471, 471, 478, 478, 484, 484, 511, 511, 518, 518], "q = (1/2, 1/2, 0)": [12, 19, 39, 42, 44, 45, 60, 62, 64, 66, 71, 73, 79, 82, 82, 84, 89, 92, 93, 94, 99, 101, 103, 104, 112, 112, 121, 122, 124, 124, 127, 131, 141, 141, 148, 150, 161, 162, 177, 177, 179, 181, 186, 187, 191, 193, 194, 196, 199, 199, 206, 207, 214, 215, 245, 246, 249, 249, 258, 259, 261, 262, 283, 284, 349, 350, 357, 358, 365, 365, 370, 370, 428, 428, 438, 439, 443, 444, 444, 444, 451, 453, 456, 457, 459, 463, 470, 472, 475, 476, 483, 483, 497, 498, 500, 507], "q = (1/2, 1/2, 1/2)": [12, 22, 39, 39, 43, 43, 57, 59, 64, 72, 72, 74, 78, 79, 80, 81, 88, 92, 93, 94, 100, 102, 103, 105, 112, 112, 123, 123, 126, 127, 129, 132, 141, 141, 146, 148, 161, 162, 177, 177, 179, 182, 185, 186, 190, 192, 194, 194, 198, 198, 207, 208, 212, 215, 245, 245, 249, 250, 256, 260, 262, 263, 283, 284, 349, 350, 357, 358, 365, 365, 370, 370, 428, 428, 439, 439, 443, 444, 444, 444, 451, 452, 456, 457, 459, 464, 470, 471, 475, 476, 483, 483, 497, 499, 500, 508], "q = (1, 0, 0)": [39, 39, 48, 48, 48, 50, 67, 69, 74, 74, 84, 86, 88, 88, 88, 91, 92, 94, 97, 100, 107, 108, 108, 111, 114, 117, 118, 119, 121, 122, 129, 130, 138, 147, 169, 173, 174, 175, 176, 176, 176, 180, 185, 186, 187, 187, 199, 200, 201, 201, 209, 211, 244, 244, 245, 245, 248, 248, 253, 254, 255, 255, 270, 271, 342, 343, 344, 345, 355, 355, 365, 365, 440, 440, 442, 444, 445, 445, 446, 446, 446, 448, 456, 456, 460, 460, 462, 465, 465, 466, 482, 484, 492, 492, 494, 499], "q = (1, 0, 1/2)": [39, 39, 47, 47, 49, 49, 67, 67, 74, 74, 85, 85, 88, 88, 93, 93, 94, 94, 97, 97, 107, 107, 113, 113, 114, 114, 116, 116, 121, 121, 128, 128, 145, 145, 171, 171, 174, 174, 176, 176, 178, 178, 186, 186, 187, 187, 198, 198, 202, 202, 210, 210, 244, 244, 245, 245, 248, 248, 254, 254, 255, 255, 271, 271, 343, 343, 344, 344, 355, 355, 365, 365, 440, 440, 443, 443, 445, 445, 445, 445, 447, 447, 456, 456, 460, 460, 462, 462, 467, 467, 482, 482, 492, 492, 497, 497]}, "dispersion_cm-1": {"(ζ, 0, 0)": {"ζ = 0": [-27, 0, 0, 0, 33, 33, 36, 37, 46, 48, 49, 72, 72, 82, 86, 87, 88, 89, "…", 494, 502, 510, 514, 516], "ζ = 1/2*": [26, 33, 36, 40, 43, 44, 52, 58, 58, 60, 75, 78, 80, 83, 89, 90, "…", 488, 490, 496, 498, 500], "ζ = 1": [39, 39, 48, 48, 48, 50, 67, 69, 74, 74, 84, 86, 88, 88, 88, 91, "…", 484, 491, 492, 494, 499]}, "(0, ζ, 0)": {"ζ = 0": [-21, 0, 0, 0, 33, 34, 36, 37, 46, 47, 48, 72, 72, 82, 85, 87, 88, 89, "…", 496, 502, 510, 514, 516], "ζ = 1/2*": [26, 37, 38, 42, 43, 47, 54, 56, 58, 59, 78, 79, 80, 81, 87, "…", 487, 487, 490, 495, 497, 502], "ζ = 1": [39, 39, 48, 48, 48, 50, 67, 69, 74, 74, 84, 86, 88, 88, 88, 91, "…", 484, 491, 492, 494, 499]}, "(0, 0, ζ)": {"ζ = 0": [-27, -21, 0, 0, 0, 33, 35, 36, 37, 46, 48, 72, 72, 82, 85, 87, 88, 89, "…", 485, 510, 514, 516, 519], "ζ = 1/4*": [-26, -21, 17, 17, 33, 34, 36, 36, 38, 47, 48, 65, 67, 84, 87, "…", 485, 510, 513, 517, 519], "ζ = 1/2": [-23, -23, 26, 26, 34, 34, 37, 37, 50, 50, 58, 58, 71, 71, 86, 86, 88, 88, 92, 92, 97, 97, 99, 99, 104, 104, 110, 110, 131, 131, "…", 471, 471, 478, 478, 484, 484, 511, 511, 518, 518]}}, "density_of_states": {"bin_width_cm-1": 40, "percent_of_modes": [4, 9, 16, 9, 13, 6, 7, 2, 4, 5, 4, 14, 7], "percent_imaginary": 0.2}, "mean_frequency_cm-1": null, "zero_point_energy_meV_per_atom": null, "vibrational_entropy_J_per_K_mol_atoms": null, "isochoric_heat_capacity_J_per_K_mol_atoms": null}, "structure": {"cell": {"a": 10.334, "b": 10.321, "c": 14.067, "beta": 100.64}, "sites": [["Sr", "8f", 0.027, 0.1792, 0.391], ["Sr", "8f", 0.2078, 0.4475, 0.115], ["Si", "8f", 0.1026, 0.1885, 0.6613], ["Si", "8f", 0.1451, 0.4365, 0.838], ["P", "4e", 0, 0.4273, 0.25], ["P", "4e", 0, 0.9421, 0.25], ["P", "8f", 0.0382, 0.3209, 0.9361], ["P", "8f", 0.1993, 0.0564, 0.5664], ["P", "8f", 0.2425, 0.1908, 0.2477]], "relaxed_in": "r²SCAN", "starting_structure": "a calculated one from the Alexandria database"}, "ground_state": {"method": "r²SCAN", "program": "our DFT code", "energy_above_hull_meV_per_atom": 0, "magnetic_order": "none"}, "notes_on_the_results": {"notes": ["There are imaginary modes at 2 of the 6 wavevectors that were calculated. The lowest calculated mode is 27i cm⁻¹ at Γ. It has 61% of its kinetic energy on P and 35% on Sr. P moves furthest. So the crystal would distort at 0 K, unless zero-point motion prevents it. Heat can make such a structure stable, which harmonic phonons can't show.", "The sums over the modes don't count as values, since they need every mode to be real. With every imaginary mode, which is 0.2% of all, taken as a real one of the same size, the sums over the zone give a mean frequency of 242 cm⁻¹, a zero-point energy of 45.1 meV per atom, and at 298 K an entropy of 29.1 and a heat capacity of 21.6 J/(K·mol of atoms). The lowest gap in the spectrum runs from 294 to 342 cm⁻¹."]}, "run_times": {"this_property": ["Our DFT code, r²SCAN single point, 220 runs: from 16 s (32 atoms, 64 k-points) to 2.5 min (64 atoms, 32 k-points) on 16 vCPUs, summing to 4.5 h.", "Our DFT code, r²SCAN DFPT permittivity and Born charges with their ground state (32 atoms, 30 k-points, further k-points of its own for the field's response): 7 s on one H100 GPU.", "phonopy, phonon spectrum and thermal properties from given force constants (32 atoms): 20 s on 4 vCPUs (Intel Xeon).", "phonopy, phonon density of states from given force constants (32 atoms): 3 s on 4 vCPUs (Intel Xeon).", "phonopy, phonon dispersion from given force constants (32 atoms): 2 s on 4 vCPUs (Intel Xeon).", "Together these used 72 vCPU-hours and 7 s of an H100."]}}